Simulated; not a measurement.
{"formula": "KAuNpS3", "space_group": "Cmcm", "property": "relaxed structure and formation energy", "method": {"name": "r²SCAN+rVV10", "program": "dft", "known_error": "On compounds of Pa to Cm in our tests, with or without rVV10, it missed over 50 measured formation enthalpies by 0.07 to 0.08 eV per atom and 147 volumes by 2.2% on average."}, "notes": ["A learned potential took the relaxation's first steps, and DFT finished it. No distortion of lower symmetry was looked for, except any that an order of spins or orbitals brings, so the crystal may be unstable against one.", "The values with spin–orbit coupling rest on a further run, with no atom moved and the spins started along c. All the others leave it out. With Pa to Cm we haven't tested the coupling's effect on the formation energy against measurement, and it can differ much between functionals and between programs.", "The hull is built from a list of measured and predicted phases of these elements, in the same method. Most of those were relaxed by a learned potential and then loosely by DFT, which in a few left the potential's cell as it was.", "In our tests the cohesive energies of 22 transition metals missed by 0.4 eV per atom on average, and a compound carries its elements' errors in proportion.", "In our tests the cohesive energies of Th to Cm missed by up to 1 eV per atom.", "A label such as S1 counts that element's sites, in the structure's order.", "The formation energy is relative to bcc K, fcc Au, α-Np and orthorhombic S₈.", "Our list of phases has no other structure of this formula, so none was compared.", "A partly filled 5f shell has several states in r²SCAN, and a calculation can end in one that is up to 0.1 eV per atom above the lowest, with another gap and another ranking of the magnetic orders.", "The moments on neptunium are the spins alone, without the orbital moment, which opposes the spin and is usually as large or larger. The real moments on neptunium, and their order, may be quite different, or they may vanish.", "Neptunium has no stable isotope, so this crystal is radioactive.", "With spin–orbit coupling a gap in r²SCAN+rVV10 is usually too narrow, so it needn't be nearer the real one than the gap without.", "r²SCAN+rVV10 can choose the wrong magnetic order, or give one to a crystal that really has none."], "structure": {"cell": {"a": 4.056, "b": 13.873, "c": 10.331}, "sites": [["K", "4c", 0, 0.2606, 0.25], ["Au", "4c", 0, 0.5576, 0.25], ["Np", "4a", 0, 0, 0], ["S", "4c", 0, 0.9377, 0.25], ["S", "8f", 0, 0.3706, 0.5386]], "relaxed_in": "r²SCAN+rVV10", "before_relaxation": {"source": "a calculated one from the Alexandria database", "space_group": "Cmcm", "cell": {"a": 4.097, "b": 14.456, "c": 10.314}, "sites": [["K", "4c", 0, 0.2677, 0.25], ["Au", "4c", 0, 0.5694, 0.25], ["Np", "4a", 0, 0, 0], ["S", "4c", 0, 0.9451, 0.25], ["S", "8f", 0, 0.3771, 0.5309]]}}, "values": {"formation_energy_eV_per_atom": -1.378, "energy_above_hull_meV_per_atom": 0, "cohesive_energy_eV_per_atom": 4.52, "band_gap_eV": 0.93, "gap_is_direct": false, "least_direct_gap_eV": 0.95, "density_g_per_cm3": 6.5, "volume_Å3_per_atom": 24.22, "magnetic_order": "antiferromagnetic", "kind_of_order_is_decided_in_this_method": true, "net_moment_μB_per_formula_unit": 0.0, "formation_energy_with_spin_orbit_eV_per_atom": -1.366, "band_gap_with_spin_orbit_eV": 0.82, "dimensions_of_bonding": 3, "is_polar": false, "nearest_neighbours_Å": {"Au–S": 2.4, "Np–S": 2.72, "K–S": 3.19}, "neighbours": {"K": "8 S (2 at 3.19, 2 at 3.35 and 4 at 3.49 Å) and 2 Au at 3.47 Å", "Au": "4 S (2 at 2.40 and 2 at 2.62 Å) [AuS₄ tetrahedron, angles 101 to 131°]", "Np": "6 S (2 at 2.72 and 4 at 2.74 Å) [NpS₆ octahedron, angles 84 to 96°]", "S1": "2 Au at 2.62 Å, 2 Np at 2.72 Å and 2 K at 3.19 Å", "S2": "1 Au at 2.40 Å, 2 Np at 2.74 Å and 3 K (1 at 3.35 and 2 at 3.49 Å)"}, "shortest_distances_of_other_pairs_Å": {"Au–Np": 3.38}, "lowest_mixture_of_other_formulas": [{"formula": "KNp2S6", "space_group": "Immm", "share_of_atoms": 0.5, "formation_energy_eV_per_atom": -1.556, "structure_is_by_analogy": true}, {"formula": "K2NpS3", "space_group": "C2/m", "share_of_atoms": 0.333, "formation_energy_eV_per_atom": -1.769, "structure_is_from": "Alexandria"}, {"formula": "Au", "share_of_atoms": 0.167}], "energy_above_that_mixture_meV_per_atom": -10}, "notes_on_the_results": {"notes": ["Through its 4 S, Au shares edges with 4 Np, and corners with 2 Au (Au–S–Au 101°). Through its 6 S, Np shares edges with 4 Au and 2 Np, and corners with 2 Np (Np–S–Np 143°). That count leaves out K.", "Its gap is called direct or indirect in the zone of the magnetic cell, which is twice as large as the crystal's primitive cell and folds its bands. r²SCAN puts the filled 5f levels of neptunium too high and the empty ones too low, so the real gap may be much wider than r²SCAN's."]}, "run_times": {"relaxation_and_ground_state": ["The learned potential PET-OMat, first guess at the structure, which DFT may not use (12 atoms): 6 s on 4 vCPUs (AMD EPYC).", "r²SCAN+rVV10 single point, 5 runs (12 atoms): from 42 s (40 k-points, light settings) to 5.1 min (48 k-points, spin-polarised) on 4 vCPUs (Intel Xeon), summing to 15 min.", "r²SCAN+rVV10 single point, 11 runs (spin-polarised): from 20 s (24 atoms, 20 k-points, light settings) to 8.2 min (24 atoms, 72 k-points) on 16 vCPUs, summing to 28 min.", "r²SCAN+rVV10 relaxation, 3 runs (spin-polarised): from 1.9 min to 7.3 min (both of those: 24 atoms, 40 k-points, 2 steps) on 16 vCPUs, summing to 14 min.", "r²SCAN+rVV10 relaxation (24 atoms, 72 k-points, spin-polarised, 8 steps): 12 min on 32 vCPUs (Intel Xeon).", "r²SCAN+rVV10 single point with band energies, 5 runs (24 atoms, spin-polarised): from 3.0 min (72 k-points, bands at 28 k-points) to 5.5 min (20 k-points, bands at 9 k-points) on 16 vCPUs (AMD EPYC), summing to 19 min.", "r²SCAN+rVV10+SOC single point with band energies, 2 runs (24 atoms, 20 k-points): 18 min (bands at 9 k-points) and 79 min (with a search for the band edges over many further k-points) on 16 vCPUs (Intel Xeon).", "Together these used 50 vCPU-hours."]}}